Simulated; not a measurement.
{"formula": "HfRhAu2", "space_group": "Cmcm", "property": "Bader charges", "method": {"name": "r²SCAN, with Bader's analysis of the density", "program": "our DFT code", "known_error": "In our tests on over 100 crystals, our DFT code's and VASP's mean charges of an element differed by 0.01 e in the median, and by about 0.3 e at most, in perchlorates, where our DFT code's match a calculation with all the electrons."}, "notes": ["A Bader charge is not an oxidation state: in a salt it's usually smaller, and in an alloy it also counts how the atoms share the space.", "Our own script averages the atoms' charges, and gives any maximum of the density on a bond between two like atoms of a non-metal or metalloid to those atoms.", "Electrons between the atoms, as in an electride, count as an atom's unless the density has a maximum there.", "The values leave out spin–orbit coupling."], "caution": "The crystal's structure or ground state is in some doubt; see the notes after the results.", "values": {"mean_charges_e": {"Hf": 1.89, "Rh": -0.58, "Au": -0.66}, "mean_basin_volumes_Å3": {"Hf": 12.4, "Rh": 17.2, "Au": 18.9}}, "structure": {"cell": {"a": 5.604, "b": 10.042, "c": 4.789}, "sites": [["Hf", "4c", 0, 0.1792, 0.25], ["Rh", "4c", 0, 0.6734, 0.25], ["Au", "8g", 0.25, 0.9227, 0.25]], "relaxed_in": "r²SCAN", "starting_structure": "a calculated one from the Alexandria database"}, "ground_state": {"method": "r²SCAN", "program": "our DFT code", "energy_above_hull_meV_per_atom": 27, "magnetic_order": "none"}, "notes_on_the_results": {"notes": ["The remaining notes are on the crystal's structure and ground state.", "The crystal lies 27 meV per atom above another structure of this formula, one from Alexandria in space group P4/nmm."]}, "run_times": {"this_property": ["Our DFT code, r²SCAN single point with Bader charges (8 atoms, 720 k-points): 52 s on 4 vCPUs (Intel Xeon)."]}}